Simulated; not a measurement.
{"material": "amorphous Ta₀.₇Al₀.₃O₂.₂ on 4H-SiC", "family": "amorphous insulators on GaN and silicon carbide", "design": {"channel": "4H-SiC", "host": "Ta", "guest": "Al", "share": 0.3, "nitrogen": 0}, "what": "band alignment of amorphous Ta₀.₇Al₀.₃O₂.₂ on 4H-SiC(0001)", "method": "The line-up is the mean of 10 stacks in r²SCAN, and the insulator's edges are the median of 6 vibrating cells in dielectric-dependent PBE0. All were quenched with the learned potential PET-MAD. The channel's edges are HSE06's, with spin–orbit coupling. The code is our DFT code, but for the channel's lattice and spin–orbit shift and the permittivity, which are VASP's. The interfaces are abrupt, with no interlayer. A stack has a gap if r²SCAN gives it over 0.3 eV at its one k-point. The others are averaged in, and the barriers are unsound if they are the majority. The optical permittivity is from r²SCAN in VASP.", "check_against_measurements": {"summary": "Barriers for holes were compared with 18 photoemission values from three groups, mostly of simple oxides on GaN. A change of insulator within one group's values was 0.63 eV off, against 1.03 eV for predicting no change, but among the metal oxides alone it was hardly better than predicting no change. Barriers for electrons failed the same check (1.6 eV off, no better than no change), and oxynitrides, the interface's own dipole and the other properties are unchecked.", "properties": {"barrier for holes": {"bar": "missed, with an error in a change of 0.63 eV, where 0.5 was allowed and predicting no change gives 1.03", "least_change_taken_as_resolved": "0.65 eV"}}, "failed": {"barrier for electrons": "an error in a change of 1.63 eV, against a bar of 0.50 and 1.60 for predicting no change"}}, "known_limit": "Against 12 measured cases on GaN and SiC, ten of this method's conduction edges were within about 0.8 eV, as often high as low. MgO's was about 3 eV too low, and that of an oxide of Al and Ti 1.5 eV too high. So a change in the barrier for electrons between insulators was no better than predicting none.", "caveats": ["By our own rule, a cell is partly crystallised if its cations' strongest Bragg peak is over half a perfect crystal's. Glassy ones have 0.15 to 0.4 of it, and some lie between.", "The hybrid's gaps of these glasses can miss those of real films by about 2 eV either way. Silica's is 9.9 eV against a measured 8.9 (Afanas'ev and Stesmans, 2000), and MgO's barriers on GaN are 2.3 eV for holes and 0.1 for electrons, against a measured 1.2 and 2.8 (Supardan and colleagues, 2019)."], "percent_of_stacks_with_a_gap": 100.0, "channel_gap_ev": 3.137, "values": {"electron_barrier_ev": 0.314, "hole_barrier_ev": 2.635, "insulator_gap_ev": 6.086, "density_g_cm3": 5.95, "optical_permittivity": 3.362}, "standard_errors_of_sampling": {"electron_barrier_ev": 0.121, "hole_barrier_ev": 0.107, "insulator_gap_ev": 0.074, "density_g_cm3": 0.079, "optical_permittivity": 0.054}, "partly_crystallised_but_counted_with_the_rest": {"stacks": "0 of 10", "cells_of_the_glass": "0 of 6"}, "definitions": "The barrier for holes is the channel's valence edge less the insulator's, and that for electrons is the insulator's conduction edge less the channel's. By our own rule, the glass's valence edge passes over one filled level for every 20 anions, which in oxides usually puts it 0.2 to 0.7 eV under the highest, and with nitrogen can put it further. Its conduction edge passes over up to as many empty levels that are spread over fewer than ten atoms.", "run_times": ["r²SCAN and HSE06 on the channel's crystal in our DFT code (8 atoms): 8 s on 16 vCPUs (Intel Xeon).", "melt, quench and vibrations of the glass with PET-MAD, 6 runs (96 atoms): 1,826 to 2,094 s each on 4 vCPUs (AMD EPYC).", "r²SCAN relaxation of the glass in our DFT code, 6 runs (96 atoms): 164 to 780 s each on 16 vCPUs (AMD EPYC).", "levels of the glass in our DFT code, once with HSE06 and twice with dielectric-dependent PBE0, 6 runs (96 atoms): 174 to 640 s each on 16 vCPUs (AMD EPYC, Intel Xeon).", "melt and quench of the insulator on the channel with PET-MAD, 10 runs (276 atoms): 611 to 3,280 s each on 16 vCPUs (AMD EPYC, Intel Xeon).", "r²SCAN relaxation of the stack in our DFT code, 10 runs (372 atoms): 207 to 531 s each on 16 vCPUs (AMD EPYC, Intel Xeon)."]}